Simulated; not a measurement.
{"formula": "Ti5Rh6Al", "space_group": "Immm", "property": "orbital make-up of the electronic states", "method": {"name": "r²SCAN, with Löwdin's projections of the states", "program": "our DFT code", "known_error": "In our tests on 61 crystals, our DFT code and VASP agreed within 0.05 eV on a centre and 1 point on a share nine times in ten, but another choice of orbitals often changes a share by 10 to 60% of itself, and typically moves a centre by 0.1 eV, or by 0.3 for an early metal's d and 0.7 for a metal's p."}, "notes": ["Our DFT code projects the states on free atoms' orbitals, made orthogonal by Löwdin's method, and our own script averages over energy, so counts and shares are approximate.", "A shell's centre is the mean energy of the middle 80% of its filled states, over all its element's atoms, and its marks are the means around their 10% and 90% points. Its count includes its share of the bonds, so a formally empty shell has one too.", "Energies are from the Fermi level, and states are counted down to −12 eV, or −17 for Ti 3d and Al 3p. A shell may have gaps between its marks, so its centre is a mean and needn't be a level. Weight in a distant band can pull a mark far out, and the centre too.", "Densities of states are of both spins, and are converged to about 5%, except beside narrow peaks and in dips. Those at the Fermi level are averaged over about 0.1 eV, so beside a steep edge they take in its tail.", "The rest of the states lies in shells that aren't named, such as most elements' outer s, or in no orbital, as between the atoms. Most metals' empty p shells aren't projected on, so their neighbours' counts and shares take in part of that weight.", "The remaining notes are on the crystal's structure and ground state.", "r²SCAN can give a metal moments that are too large, or that the real one lacks, and can choose the wrong order."], "caution": "The crystal's structure or ground state is in some doubt; see the notes after the results.", "structure": {"cell": {"a": 4.168, "b": 6.744, "c": 12.367}, "sites": [["Ti", "2a", 0, 0, 0], ["Ti", "4i", 0, 0, 0.3269], ["Ti", "4j", 0.5, 0, 0.1521], ["Rh", "4h", 0, 0.2256, 0.5], ["Rh", "8l", 0, 0.2648, 0.1679], ["Al", "2d", 0.5, 0, 0.5]], "relaxed_in": "r²SCAN", "starting_structure": "a calculated one from the Alexandria database"}, "values": {"filled_shells": {"Ti 3d": {"electrons_per_atom": 2.7, "centre_eV": -2.46, "lower_mark_eV": -4.7, "upper_mark_eV": -0.3}, "Rh 4d": {"electrons_per_atom": 8.3, "centre_eV": -3.29, "lower_mark_eV": -4.8, "upper_mark_eV": -1.7}, "Al 3p": {"electrons_per_atom": 2.3, "centre_eV": -3.79, "lower_mark_eV": -5.8, "upper_mark_eV": -0.7}}, "states_at_the_fermi_level_per_eV_per_atom": 0.67, "mean_states_per_eV_per_atom_in_ranges_from_the_fermi_level": {"−1.5 to 0 eV": 0.56, "−0.3 to 0 eV": 0.64, "0 to 0.3 eV": 0.6, "0 to 1.5 eV": 1.1}, "shares_at_the_fermi_level_percent": {"Ti 3d": 59, "Rh 4d": 22, "Al 3p": 5, "the rest": 13}, "states_at_the_fermi_level_per_eV_per_atom_of_its_element": {"Ti 3d": 0.95, "Rh 4d": 0.3, "Al 3p": 0.42}}, "ground_state": {"method": "r²SCAN", "program": "our DFT code", "energy_above_hull_meV_per_atom": 14, "magnetic_order": "antiferromagnetic", "kind_of_order_is_decided_in_this_method": false}, "notes_on_the_results": {"notes": ["Within 1.5 eV of the Fermi level the density of states, per eV and atom and averaged over about 0.1 eV, is highest (1.46) at +1.20 eV. Within 1.5 eV of the Fermi level it is lowest (0.35) at −1.15 eV.", "The remaining notes are on the crystal's structure and ground state.", "The magnetic order is undecided, since the lowest states are too close to rank with confidence."]}, "run_times": {"this_property": ["Our DFT code, r²SCAN single point with density of states (24 atoms, 162 k-points, 960-point k-mesh for the density of states, spin-polarised): 2.7 min on 16 vCPUs (AMD EPYC)."]}}